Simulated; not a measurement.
{"formula": "CaSiO3", "space_group": "C2/c", "property": "point defect", "of": {"defect": "Si vacancy", "site": ["Si", "8f", 0.2016, 0.2027, 0.1222]}, "method": {"name": "r²SCAN supercell at one k-point, searched from several starting structures in PBEsol, corrected for its size, and set against HSE06's band edges", "program": "VASP 6.6.1, with our DFT code for the band edges and the permittivity, and pydefect 0.10.1 for the correction", "known_error": "This sort of defect wasn't checked systematically, but donors' levels deeper than 0.1 eV were 0.4 eV from measured ones on average, and anion vacancies' 0.6 eV; formation energies were 0.5 eV off for Schottky and Frenkel pairs, nearly all in halides, and a like calculation of neutral oxygen vacancies was 0.8 eV off."}, "notes": ["Each charge's spin was chosen at a k-point that splits degenerate levels, and in PBEsol unless another came close there, so a higher one may be the true one. Only the nearest neighbours are listed, so longer bonds may be left out.", "The remaining notes are on the crystal's structure and ground state.", "A real form can lie above another if it is made at high pressure or temperature. DFT can also misrank two forms, as r²SCAN puts rutile above anatase, and hcp Co above bcc.", "The gap in r²SCAN is typically 20 to 30% too narrow, by our tests."], "caution": "Some of these results are doubtful; see the notes after them.", "values": {"stable_charges": null, "transition_levels": null, "formation_energy_with_fermi_level_at_valence_band_top_eV": null, "formation_energy_with_fermi_level_in_mid_gap_eV": null}, "structure": {"cell": {"a": 6.826, "b": 11.846, "c": 19.59, "beta": 90.65}, "sites": [["Ca", "4a", 0, 0, 0], ["Ca", "4e", 0, 0.0045, 0.25], ["Ca", "4e", 0, 0.3288, 0.25], ["Ca", "4e", 0, 0.6578, 0.25], ["Ca", "8f", 0.0111, 0.3355, 0.5004], ["Si", "8f", 0.0933, 0.1703, 0.6279], ["Si", "8f", 0.2016, 0.2027, 0.1222], ["Si", "8f", 0.2066, 0.4615, 0.1249], ["O", "8f", 0.0517, 0.0574, 0.8739], ["O", "8f", 0.0561, 0.2815, 0.8748], ["O", "8f", 0.1096, 0.3327, 0.1237], ["O", "8f", 0.1452, 0.1491, 0.1936], ["O", "8f", 0.1523, 0.1546, 0.0479], ["O", "8f", 0.1547, 0.4876, 0.6974], ["O", "8f", 0.1581, 0.4849, 0.5524], ["O", "8f", 0.1911, 0.1721, 0.7022], ["O", "8f", 0.2009, 0.1703, 0.5565]], "relaxed_in": "r²SCAN", "starting_structure": "a measured one from the Crystallography Open Database"}, "ground_state": {"method": "r²SCAN", "program": "our DFT code", "energy_above_hull_meV_per_atom": 17, "magnetic_order": "none"}, "notes_on_the_results": {"notes": ["Charges from +2 to −4 were calculated, in a supercell of 180 atoms whose images lie 11.8 Å apart. There, at one mean-value k-point, away from Γ, VASP relaxed 67 defect structures with PBEsol, and then, with r²SCAN, the best at each charge that the defect held. A relaxation stops, often at its first step in the second functional, once it is predicted to gain under 4 meV more in the first or 8 meV in the second, and that gain is counted. One that runs out of steps may have up to 50 meV left. The size correction (after Kumagai and Oba) uses a static permittivity of 7.6 to 10.1 by axis. Of three sites it is on the one that is lowest at a charge of −4, by 0.03 and 0.33 eV in PBEsol. Its other charges were started only there, and on another site its levels may differ.", "The band edges are HSE06's, by our DFT code, 6.5 eV apart. Aligned by the mean electrostatic potential, HSE06's valence-band top lies 0.79 eV below r²SCAN's, and its conduction-band bottom 0.30 eV above r²SCAN's, whose gap is 5.45 eV with the supercell's settings. Unless it is said below, a deep level stays put while those edges move, so its depth changes by that edge's shift.", "The defect's levels aren't settled, since at a charge of −3 a run didn't finish or didn't settle.", "The study goes on without counting those runs of the defect, so none of the numbers below is settled. As the Fermi level rises through the gap, the defect's charge goes from +2 to +1, then 0, then −1, then −3, then −4. (+2/+1) lies 0.68 eV above the valence-band top and 5.86 eV below the conduction-band bottom. (+1/0) lies 1.28 eV above the valence-band top and 5.26 eV below the conduction-band bottom. (0/−1) lies 2.56 eV above the valence-band top and 3.98 eV below the conduction-band bottom. (−1/−3) isn't settled: it comes out 3.59 eV above the valence-band top and 2.95 eV below the conduction-band bottom, but would move towards the trapped hole's level by as much as that one is too deep, divided by its change of charge. The crossing (−1/−4) doesn't depend on that, and lies 3.97 eV above the valence-band top. (−3/−4) lies 4.75 eV above the valence-band top and 1.79 eV below the conduction-band bottom: its hole traps itself on a single O (one with 3 Ca neighbours). That comes from the closed shell's own orbital, counted from the band edge, which avoids the self-interaction that spreads such a carrier. This level moves with that edge, so HSE06's shift is no part of its depth.", "At a charge of −4, its 4 nearest O (at first 1.59 to 1.66 Å away) move by 0.4 to 0.8 Å outwards. At a charge of −1, with one unpaired electron and 96% of the atoms' spin on two O, one O atom nearby moves 2.3 Å, into the empty site, and then has 1 O at 1.35 Å. At a charge of 0, with two unpaired electrons and 84% of the atoms' spin on two O, one O atom nearby moves 1.6 Å, into the empty site, and then has 1 O at 1.26 Å. At a charge of +1, with one unpaired electron and 87% of the atoms' spin on three O, one O atom nearby moves 1.6 Å, into the empty site, and then has 2 O at 1.33 to 1.50 Å. At a charge of +2, one O atom nearby moves 1.6 Å away from the site, and then has 1 O at 1.52 Å, while one other O atom moves 1.4 Å, and 5 atoms have between them formed 3 O–O bonds of 1.45 to 1.52 Å. At a charge of −3 the defect has the trapped hole. 88% of its orbital is on one O. The O's 3 bonds to Ca, of 2.06 to 2.15 Å, lengthen by 0.17 Å.", "Formation energy, not settled: 4.07 eV with the Fermi level in mid-gap (2.81 eV at the valence-band top and −6.89 eV at the conduction-band bottom), under the conditions of growth that favour the defect most, with a chemical potential, counted from the element at 0 K, of −7.03 eV for Si, in equilibrium with O₂ gas at 1000 K and 1 bar and solid Ca₃Si₂O₇ from the Materials Project. Under the conditions that favour it least, it costs 7.03 eV more. Where the energy is below zero, the defect would form until it had moved the Fermi level.", "At a charge of −2 the defect can capture a hole from the valence-band top, which frees 3.97 eV. Its luminescence isn't settled, since its levels aren't, so these numbers are only for information. The atoms then move, by 5.7 amu^½ Å in mass-weighted distance, and give 1.86 eV to phonons, so the emission peaks at 2.11 eV. Of that relaxation, 0.32 eV is the correction for the cell's size, mostly for the ions' polarisation beyond it. The motion and its forces are only those within the cell. By the forces that set off that motion, the phonons' mean energy is 53 meV, and so the Huang–Rhys factor is 35. That makes the band 0.74 eV wide at half its height in the cold, and 0.84 eV at 300 K. The two states' parabolas cross 0.60 eV up, which is the classical barrier to capture without light. Any error in HSE06's gap passes into these energies. This capture is at the level (−1/−2), 3.97 eV above the valence-band top and 2.57 eV below the conduction-band bottom. That isn't among the levels above, since the state at a charge of −2 misses being stable by 0.39 eV where it comes nearest. In that state, one O atom nearby moves 2.8 Å, into the empty site, and then has 1 O at 1.49 Å.", "At a charge of +2, 0 and −2 at least one starting structure didn't settle, or rearranged the whole cell, and is left out. At a charge of −2 or above, the vacancy's holes can bond the anions around it in many ways. So further starting structures brought those anions together, or moved one towards the empty site. The most promising new structures, if any, were also relaxed in r²SCAN, and count where it finds them clearly lower. A still lower one isn't ruled out.", "The remaining notes are on the crystal's structure and ground state.", "The crystal lies 17 meV per atom above another structure of this formula, a measured one (COD 9005777) in space group P-1."]}, "run_times": {"this_property": ["Our DFT code, r²SCAN single point (60 atoms, 12 k-points): 9 s on 16 vCPUs (AMD EPYC).", "Our DFT code, HSE06 single point (60 atoms, 9 k-points): 1.7 min on 32 vCPUs (AMD EPYC).", "Our DFT code, r²SCAN single point with band energies (60 atoms, 30 k-points, bands at 4 k-points): 29 s on 16 vCPUs (AMD EPYC).", "Our DFT code, r²SCAN DFPT Γ-point phonons, permittivity and Born charges with their ground state (60 atoms, 12 k-points, further k-points of its own for the field's response): 4.5 min on 16 vCPUs (AMD EPYC).", "pydefect, finite-size charge corrections, 64 runs: 2 to 9 s each on 4 vCPUs, summing to 3.7 min.", "Its runs, timed or not, include those on the perfect crystal, and any on an element, but not those behind its hull of competing phases."]}}